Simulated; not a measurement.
{"formula": "CeMg", "space_group": "P4/mmm", "property": "relaxed structure and formation energy", "method": {"name": "r²SCAN", "program": "dft", "known_error": "On alloys and other crystals with few anions or none in our tests, it missed measured formation enthalpies by 0.05 eV per atom and volumes by 1.5% on average. Its competing phases and elements may have used any of our builds."}, "notes": ["A learned potential took the relaxation's first steps, and DFT finished it. No distortion of lower symmetry was looked for, except any that an order of spins or orbitals brings, so the crystal may be unstable against one.", "The states at the Fermi level are averaged over about 0.1 eV.", "The formation energy is relative to fcc Ce and hcp Mg.", "r²SCAN leaves the 4f electron of trivalent Ce at the Fermi level, which can make an insulator a metal. A partly filled 4f shell has several states in r²SCAN, and a calculation can end in one that is up to 0.1 eV per atom above the lowest.", "r²SCAN can give a metal moments that are too large, or that the real one lacks, and can choose the wrong order.", "The moment on Ce is the spin alone, without the orbital moment, which opposes the spin and is usually larger."], "structure": {"cell": {"a": 3.826, "c": 4.101}, "sites": [["Ce", "1a", 0, 0, 0], ["Mg", "1d", 0.5, 0.5, 0.5]], "relaxed_in": "r²SCAN", "before_relaxation": {"source": "a calculated one from the Materials Project", "space_group": "Pm-3m", "cell": {"a": 3.839}, "sites": [["Ce", "1a", 0, 0, 0], ["Mg", "1b", 0.5, 0.5, 0.5]]}}, "values": {"formation_energy_eV_per_atom": -0.02, "energy_above_hull_meV_per_atom": 44, "cohesive_energy_eV_per_atom": 2.86, "band_gap_eV": 0.0, "states_at_fermi_level_per_eV_per_atom": 1.01, "unenhanced_sommerfeld_coefficient_mJ_per_K2_per_mol_of_atoms": 2.39, "density_g_per_cm3": 4.55, "volume_Å3_per_atom": 30.02, "magnetic_order": "antiferromagnetic", "kind_of_order_is_decided_in_this_method": true, "net_moment_μB_per_formula_unit": 0.0, "dimensions_of_bonding": 3, "is_polar": false, "nearest_neighbours_Å": {"Ce–Mg": 3.39}, "neighbours": {"Ce": "8 Mg at 3.39 Å and 4 Ce at 3.83 Å", "Mg": "8 Ce at 3.39 Å"}, "shortest_distances_of_other_pairs_Å": {"Mg–Mg": 3.83}, "lowest_mixture_of_other_formulas": [{"formula": "CeMg3", "space_group": "Fm-3m", "share_of_atoms": 0.667, "formation_energy_eV_per_atom": -0.096, "structure_is_from": "the Materials Project"}, {"formula": "Ce", "share_of_atoms": 0.333}], "energy_above_that_mixture_meV_per_atom": 44}, "measured": ["Measured on CeMg (Pm-3m): Sommerfeld coefficient 17.5 mJ/(K²·mol of atoms) (specific heat).", "Measured on CeMg (CsCl type, Pm-3m): Sommerfeld coefficient 20 mJ/(K²·mol of atoms) (low-temperature value, magnetically ordered state).", "Measured on CeMg (CsCl type, Pm-3m): band gap 0 eV (a metal, no gap).", "Measured on MgCe (cubic, Pm-3m): formation enthalpy -16.1 kJ/mol (298 K).", "Measured on CeMg (β, Pm-3m): formation enthalpy -16 kJ/mol.", "Measured on CeMg (Pm-3m): volume 29.61 Å³/atom (diffraction)."], "notes_on_the_results": {"notes": ["The hull is built from a list of measured and predicted phases of these elements, in the same method. Most of those were relaxed by a learned potential and then loosely by DFT, which in a few left the potential's cell as it was. Where a further search of such a phase's structure and magnetic order ended lower and lowers the hull, that result counts.", "The crystal's relaxation began in space group Pm-3m with 2 atoms in the primitive cell, and didn't keep that symmetry.", "Another structure of this formula, one from the Materials Project in space group C2/m, lies 7 meV per atom below the crystal. That structure has a formation energy of −0.027 eV per atom and 26.3 Å³ per atom, and is listed with 4 atoms in its primitive cell. On its own mesh of k-points, that structure's gap is zero in r²SCAN."]}, "run_times": {"relaxation_and_ground_state": ["r²SCAN single point, 9 runs: from 4 s (2 atoms, 1,372 k-points, light settings) to 56 s (4 atoms, 864 k-points, spin-polarised, light settings) on 4 vCPUs (AMD EPYC), summing to 2.5 min.", "r²SCAN relaxation, 4 runs (spin-polarised): from 23 s (2 atoms, 1,458 k-points, 4 steps) to 69 s (4 atoms, 294 k-points, 5 steps) on 4 vCPUs (AMD EPYC), summing to 3.0 min.", "r²SCAN relaxation, 2 runs (4 atoms, 1,728 k-points, spin-polarised): 42 s (5 steps) and 74 s (4 steps) on 16 vCPUs (AMD EPYC).", "r²SCAN single point with band energies (4 atoms, 1,728 k-points, bands at 186 k-points, spin-polarised): 22 s on 16 vCPUs (AMD EPYC).", "Together these used 59 vCPU-minutes."]}}